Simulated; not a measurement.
{"series": "On fluorinated rutile SnO₂(110), with 9.3 F per nm², a compound of Al hands one CH₃ to one Sn atom, and leaves with one of the surface's halogen atoms", "what_changes": "the ligands that stay", "about": "These values are gathered from the members' own records, and the series may have further members that aren't given here. A pair of members is compared in the methods that have both. The methods disagree on it if two put it in opposite orders, each by more than any stated margin, and it's otherwise too close to tell if one is within that margin. Signs are counted likewise. A percentage is null where the mean size is within the margin. Agreement between methods doesn't show that they're right.", "quantities": [{"quantity": "the saddle's energy from the gas, in eV", "methods_and_checks": ["A model of a step in thermal atomic layer etching. Materials and reagents are varied systematically, so this pair needn't be a known or workable etch. A star marks what is bound to the surface. Each gas is the one written molecule, though some would condense or form dimers, as those of Al and Ga do strongly. Plane-wave PAW DFT on slabs in the DFT code, with no zero-point terms. A learned potential proposed the structures, r²SCAN+rVV10 converged them, and any other method is a single point on those. This sort missed our check against the temperatures at which chlorosilanes begin to exchange Cl for F on fluoride powders, which tests only an order. Over 14 cases, the path's highest point over the free reagent in r²SCAN+rVV10 put 16 of 22 like pairs (73%) in the measured order, where the mark was 75% and chance gives 50%. No other reagent or sort of surface was tested. Si(CH₃)₄, which doesn't react, lay above SiCl₄ on 5 of the 5 fluorides that have both values, where the mark was 5 of 6. No single step's measured barrier was found. RPBE has no dispersion term, so can put a state that dispersion binds, as it does a large adsorbed molecule, far too high. The methods' agreement is therefore also counted without it. A search with twice the effort and another seed led DFT to a highest saddle or a product over 0.1 eV lower in 8 of 28 repeated cases (by up to 1.19 eV), and to another sort of outcome in 3. On bare oxides alone, it found a lower one in 4 of 7. "], "members": [{"member": "Al(CH₃)₃", "note": "F* + Al(CH₃)₃ → CH₃* + AlF(CH₃)₂. Al goes to a terminal F of the same Sn atom. Another pose relaxed to a reacted state, so there may be an easier way. The Al–F bond is already made at the path's start, and its forming may have a barrier. The gap all but closes on the way. Its own record lists a doubt.", "r²SCAN+rVV10": -0.39, "HSE06-D3(BJ)": -0.11, "rev-vdW-DF2": -0.57, "RPBE": 0.46}, {"member": "AlCl(CH₃)₂", "note": "F* + AlCl(CH₃)₂ → CH₃* + AlFCl(CH₃). Al goes to a terminal F of the same Sn atom. Another pose relaxed to a reacted state, so there may be an easier way. The Al–F bond is already made at the path's start, and its forming may have a barrier. The gap all but closes on the way. Its own record lists a doubt.", "r²SCAN+rVV10": -0.27, "HSE06-D3(BJ)": -0.02, "rev-vdW-DF2": -0.38, "RPBE": 0.66}], "agreement": {"margin": 0.03, "all methods but RPBE": {"on_each_member's_sign": {"agree": 1, "disagree": 0, "too_close_to_tell": 1}, "on_each_pair's_order": {"agree": 1, "disagree": 0}}, "all methods": {"on_each_member's_sign": {"agree": 0, "disagree": 2}, "on_each_pair's_order": {"agree": 1, "disagree": 0}}, "HSE06-D3(BJ) against r²SCAN+rVV10": {"on_each_member's_sign": {"agree": 1, "disagree": 0, "too_close_to_tell": 1}, "on_each_pair's_order": {"agree": 1, "disagree": 0}, "mean_difference": 0.265, "mean_absolute_difference_as_percent_of_the_mean_size": 80.3, "mean_absolute_difference_in_changes_between_members_as_percent_of_their_mean_size": 25.0}, "rev-vdW-DF2 against r²SCAN+rVV10": {"on_each_member's_sign": {"agree": 2, "disagree": 0}, "on_each_pair's_order": {"agree": 1, "disagree": 0}, "mean_difference": -0.145, "mean_absolute_difference_as_percent_of_the_mean_size": 43.9, "mean_absolute_difference_in_changes_between_members_as_percent_of_their_mean_size": 58.3}, "RPBE against r²SCAN+rVV10": {"on_each_member's_sign": {"agree": 0, "disagree": 2}, "on_each_pair's_order": {"agree": 1, "disagree": 0}, "mean_difference": 0.89, "mean_absolute_difference_as_percent_of_the_mean_size": 269.7, "mean_absolute_difference_in_changes_between_members_as_percent_of_their_mean_size": 66.7}}}, {"quantity": "the reaction energy, in eV", "methods_and_checks": ["A model of a step in thermal atomic layer etching. Materials and reagents are varied systematically, so this pair needn't be a known or workable etch. A star marks what is bound to the surface. Each gas is the one written molecule, though some would condense or form dimers, as those of Al and Ga do strongly. Plane-wave PAW DFT on slabs in the DFT code, with no zero-point terms. A learned potential proposed the structures, r²SCAN+rVV10 converged them, and any other method is a single point on those. This sort missed our check against the temperatures at which chlorosilanes begin to exchange Cl for F on fluoride powders, which tests only an order. Over 14 cases, the path's highest point over the free reagent in r²SCAN+rVV10 put 16 of 22 like pairs (73%) in the measured order, where the mark was 75% and chance gives 50%. No other reagent or sort of surface was tested. Si(CH₃)₄, which doesn't react, lay above SiCl₄ on 5 of the 5 fluorides that have both values, where the mark was 5 of 6. No single step's measured barrier was found. RPBE has no dispersion term, so can put a state that dispersion binds, as it does a large adsorbed molecule, far too high. The methods' agreement is therefore also counted without it. A search with twice the effort and another seed led DFT to a highest saddle or a product over 0.1 eV lower in 8 of 28 repeated cases (by up to 1.19 eV), and to another sort of outcome in 3. On bare oxides alone, it found a lower one in 4 of 7. "], "members": [{"member": "Al(CH₃)₃", "note": "F* + Al(CH₃)₃ → CH₃* + AlF(CH₃)₂. The gap all but closes on the way. Its own record lists a doubt.", "r²SCAN+rVV10": -1.61, "HSE06-D3(BJ)": -1.69, "rev-vdW-DF2": -1.72, "RPBE": -1.46}, {"member": "AlCl(CH₃)₂", "note": "F* + AlCl(CH₃)₂ → CH₃* + AlFCl(CH₃). The gap all but closes on the way. Its own record lists a doubt.", "r²SCAN+rVV10": -1.45, "HSE06-D3(BJ)": -1.53, "rev-vdW-DF2": -1.56, "RPBE": -1.29}], "agreement": {"margin": 0.03, "all methods but RPBE": {"on_each_member's_sign": {"agree": 2, "disagree": 0}, "on_each_pair's_order": {"agree": 1, "disagree": 0}}, "all methods": {"on_each_member's_sign": {"agree": 2, "disagree": 0}, "on_each_pair's_order": {"agree": 1, "disagree": 0}}, "HSE06-D3(BJ) against r²SCAN+rVV10": {"on_each_member's_sign": {"agree": 2, "disagree": 0}, "on_each_pair's_order": {"agree": 1, "disagree": 0}, "mean_difference": -0.08, "mean_absolute_difference_as_percent_of_the_mean_size": 5.2, "mean_absolute_difference_in_changes_between_members_as_percent_of_their_mean_size": 0.0}, "rev-vdW-DF2 against r²SCAN+rVV10": {"on_each_member's_sign": {"agree": 2, "disagree": 0}, "on_each_pair's_order": {"agree": 1, "disagree": 0}, "mean_difference": -0.11, "mean_absolute_difference_as_percent_of_the_mean_size": 7.2, "mean_absolute_difference_in_changes_between_members_as_percent_of_their_mean_size": 0.0}, "RPBE against r²SCAN+rVV10": {"on_each_member's_sign": {"agree": 2, "disagree": 0}, "on_each_pair's_order": {"agree": 1, "disagree": 0}, "mean_difference": 0.155, "mean_absolute_difference_as_percent_of_the_mean_size": 10.1, "mean_absolute_difference_in_changes_between_members_as_percent_of_their_mean_size": 6.2}}}]}